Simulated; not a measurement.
{"formula": "Y7Sc", "space_group": "Fm-3m", "property": "orbital make-up of the electronic states", "method": {"name": "r²SCAN, with Löwdin's projections of the states", "program": "our DFT code", "known_error": "In our tests on 61 crystals, our DFT code and VASP agreed within 0.05 eV on a centre and 1 point on a share nine times in ten, but another choice of orbitals often changes a share by 10 to 60% of itself, and typically moves a centre by 0.1 eV, or by 0.3 for an early metal's d and 0.7 for a metal's p."}, "notes": ["Our DFT code projects the states on free atoms' orbitals, made orthogonal by Löwdin's method, and our own script averages over energy, so counts and shares are approximate.", "A shell's centre is the mean energy of the middle 80% of its filled states, over all its element's atoms, and its marks are the means around their 10% and 90% points. Its count includes its share of the bonds, so a formally empty shell has one too.", "Energies are from the Fermi level, and states are counted down to −17 eV. A shell may have gaps between its marks, so its centre is a mean and needn't be a level. Weight in a distant band can pull a mark far out, and the centre too.", "Densities of states are of both spins, and are converged to about 5%, except beside narrow peaks and in dips. Those at the Fermi level are averaged over about 0.1 eV, so beside a steep edge they take in its tail.", "The rest of the states lies in shells that aren't named, such as most elements' outer s, or in no orbital, as between the atoms. Most metals' empty p shells aren't projected on, so their neighbours' counts and shares take in part of that weight.", "The d shells of Y and Sc are wide enough to take in part of the neighbours' states, so their weight in the filled states and at the Fermi level can be too high."], "caution": "The crystal's structure or ground state is in some doubt; see the notes after the results.", "values": {"filled_shells": {"Y 4d": {"electrons_per_atom": 2.1, "centre_eV": -0.99, "lower_mark_eV": -2.1, "upper_mark_eV": -0.2}, "Sc 3d": {"electrons_per_atom": 1.6, "centre_eV": -0.78, "lower_mark_eV": -1.8, "upper_mark_eV": -0.2}}, "states_at_the_fermi_level_per_eV_per_atom": 1.3, "mean_states_per_eV_per_atom_in_ranges_from_the_fermi_level": {"−1.5 to 0 eV": 1.19, "−0.3 to 0 eV": 1.06, "0 to 0.3 eV": 1.31, "0 to 1.5 eV": 1.56}, "shares_at_the_fermi_level_percent": {"Y 4d": 76, "Sc 3d": 10, "the rest": 14}, "states_at_the_fermi_level_per_eV_per_atom_of_its_element": {"Y 4d": 1.12, "Sc 3d": 1.02}}, "structure": {"cell": {"a": 10.166}, "sites": [["Y", "4a", 0, 0, 0], ["Y", "24d", 0, 0.25, 0.25], ["Sc", "4b", 0.5, 0.5, 0.5]], "relaxed_in": "r²SCAN", "starting_structure": "a calculated one from the Alexandria database"}, "ground_state": {"method": "r²SCAN", "program": "our DFT code", "energy_above_hull_meV_per_atom": 76, "magnetic_order": "antiferromagnetic"}, "notes_on_the_results": {"notes": ["Within 1.5 eV of the Fermi level the density of states, per eV and atom and averaged over about 0.1 eV, is highest (2.13) at +1.30 eV. Within 1.5 eV of the Fermi level it is lowest (0.89) at −1.25 eV.", "The remaining notes are on the crystal's structure and ground state.", "Only some starts reach its moments, and DFT often gives such a metal moments that the real one lacks, so this one's may not be real.", "In its magnetic order, a distortion strains the crystal by up to 0.2%, which is averaged out in the structure that is given."]}, "run_times": {"this_property": ["Our DFT code, r²SCAN single point with density of states (16 atoms, 6×6×6 k-mesh, 11×11×11 k-mesh for the density of states, spin-polarised): 2.2 min on 16 vCPUs (AMD EPYC)."]}}